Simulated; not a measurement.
{"formula": "Rb2PuO2Cl4", "space_group": "C2/m", "property": "a calculation that gave no result", "of": {"calculation": "the phonons' Boltzmann equation", "settings": {"functional": "r2SCAN", "temperature": 300, "grain": 100}}, "method": {"name": "the phonons' Boltzmann equation, for the crystal as relaxed in r²SCAN+rVV10", "program": "dft"}, "notes": ["The remaining notes are on the crystal's structure and ground state.", "A partly filled 5f shell has several states in r²SCAN, and a calculation can end in one that is up to 0.1 eV per atom above the lowest, with another gap and another ranking of the magnetic orders.", "r²SCAN puts the filled 5f levels of plutonium too high and the empty ones too low, so the real gap may be much wider than r²SCAN's, as it was by 1.5 to 2 eV in our tests of three dioxides.", "r²SCAN+rVV10 can choose the wrong magnetic order, or give one to a crystal that really has none."], "caution": "The crystal's structure or ground state is in some doubt; see the notes after the results.", "structure": {"cell": {"a": 11.221, "b": 7.511, "c": 5.533, "beta": 98.17}, "sites": [["Rb", "4i", 0.3407, 0, 0.695], ["Pu", "2a", 0, 0, 0], ["O", "4i", 0.1174, 0, 0.2428], ["Cl", "8j", 0.1079, 0.2582, 0.7826]], "relaxed_in": "r²SCAN+rVV10", "starting_structure": "a measured one from the Crystallography Open Database"}, "ground_state": {"method": "r²SCAN+rVV10", "program": "dft", "energy_above_hull_meV_per_atom": 0, "magnetic_order": "antiferromagnetic"}, "notes_on_the_results": {"notes": ["The conductivity isn't settled, since in 1 of the first 2 pairs of displaced supercells the electrons settled with other magnetic moments than the crystal's at rest.", "The remaining notes are on the crystal's structure and ground state.", "The ground state's moments on plutonium are the spins alone, without the orbital moments that spin–orbit coupling brings. The real moments on plutonium, and their order, may be quite different, or they may vanish."]}, "run_times": {"this_calculation": ["Drawing of randomly displaced supercells: 2 s on 4 vCPUs (Intel Xeon).", "r²SCAN+rVV10 single point, with its SCF unconverged, 2 runs (90 atoms, 4 k-points, spin-polarised): 22 to 23 min each on 16 vCPUs (AMD EPYC).", "r²SCAN+rVV10 single point, 2 runs (90 atoms, 4 k-points, spin-polarised): 50 to 65 min each on 32 vCPUs (AMD EPYC).", "r²SCAN+rVV10 single point, 2 runs (54 atoms, 4 k-points, spin-polarised): 8.5 to 14 min each on 16 vCPUs (AMD EPYC).", "Together these used 79 vCPU-hours."]}}